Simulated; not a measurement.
{"material": "amorphous Ge₁₀Se₆₂Te₂₈", "family": "selector and phase-change alloys", "design": {"base": "Se", "second": "Ge", "second_percent": 10, "third": "Te", "third_percent": 28, "fourth": null, "fourth_percent": 0}, "nominal_atomic_percent": {"Ge": 10.0, "Se": 62.0, "Te": 28.0}, "method": "One cell of this glass, which learned potentials quenched from the melt and DFT then relaxed. One cell's values scatter about the glass's. The melts were cooled under a load, which was chosen to bring six trial glasses near their measured densities. So fast a quench leaves more disorder than a real glass has, and the composition may really crystallise or unmix. VASP then calculated the cells in r²SCAN+rVV10 at one k-point, without spin. A cell counts as relaxed if no force is over 0.15 eV/Å. A learned potential proposes how the ions follow a strain or a field, and directions in which it slides are pinned. That can leave one cell's modulus a fifth too high. The moduli are Voigt's averages, an upper bound. Neighbours are counted within 0.4 Å of the sum of their covalent radii but not across four-membered rings, and their means are over the atoms. The mean bond length averages each kind of bond's median. The formation energy is from the elements' crystals and molecules, whose runs had their own cutoff and k-meshes, with no correction. The electrons' responses are plain r²SCAN's. The spectrum is of independent electrons on a finer mesh, with the empty bands raised by HSE06's shift. Tauc's line is fitted where α is 100,000 to 400,000 per cm. The index is at 1550 nm, from that spectrum alone. The index leaves out the defects' absorption, below the Tauc gap or under 0.25 eV in r²SCAN. A nearly gapless cell's index can be a fifth from the others'.", "check_against_measurements": {"summary": "Against measurements on chalcogenide films and glasses, this method's mean error, and its root-mean-square error in a change, were: density 3% low and 4% (32 cases, and 1 with no value); Young's modulus 14% low and 20% (32 cases); index 7% high and 11% (18 cases); dielectric constant κ 4% high and 24% (8 cases, and 2 with no value); Tauc gap 22% low and 29% (27 cases). Over amorphous materials of all sorts, they were 1% high and 2% for 50 bond lengths, and 1% high and 13% for 53 coordination numbers. Between like materials the Tauc gap did no better than predicting no change. There were too few cases to judge dielectric constant κ. No formation energy or thermal conductivity was compared.", "properties": {"density": {"bar": "met", "least_change_taken_as_resolved": "10%"}, "Young's modulus": {"bar": "missed, with an error in a change of 20%, against a bar of 13% and 44% for predicting no change", "least_change_taken_as_resolved": "22%"}, "refractive index": {"bar": "missed, with an error in a change of 11%, against a bar of 3.5% and 22% for predicting no change", "least_change_taken_as_resolved": "13%"}, "mean bond length": {"bar": "missed, with an error in a change of 2.7% among films, against a bar of 2% and 22% for predicting no change", "least_change_taken_as_resolved": "4%"}, "mean coordination number": {"bar": "missed, with an error in a change of 13% (15% among films), against a bar of 10% and 69% for predicting no change", "least_change_taken_as_resolved": "17%"}}, "failed": {"Tauc gap, between like materials": "an error in a change of 29%, against a bar of 9% and 24% for predicting no change"}}, "atoms_in_the_cell": {"Ge": 10, "Se": 62, "Te": 28}, "density_g_per_cm3": 4.65, "youngs_modulus_gpa": 13.003, "mean_coordination": 2.34, "mean_bond_length_angstrom": 2.514, "formation_energy_ev_per_atom": 0.006, "bulk_modulus_gpa": 11.537, "shear_modulus_gpa": 4.955, "failures": [], "structure_from_the_learned_potential": {"cubic_cell_side_angstrom": 14.842, "positions_angstrom": {"Ge": [[12.291, 1.911, 4.648], [9.88, 11.445, 6.228], [12.021, 9.247, 7.958], [0.27, 13.364, 10.211], [9.048, 14.788, 5.028], [8.125, 6.14, 11.441], [10.887, 6.929, 10.392], [0.421, 11.732, 1.029], [2.462, 14.451, 8.382], [5.174, 1.646, 7.544]], "Se": [[1.55, 4.544, 4.138], [11.418, 14.533, 4.823], [2.663, 9.328, 5.621], [1.611, 10.509, 8.539], [8.669, 9.576, 7.048], [10.681, 3.568, 5.013], [6.548, 11.662, 4.417], [1.254, 12.075, 13.674], [11.945, 3.45, 13.847], [4.289, 13.143, 7.558], [6.192, 3.522, 8.593], [8.331, 11.533, 1.067], [4.149, 5.134, 1.356], [0.197, 13.961, 7.888], [7.615, 3.8, 11.687], [5.172, 10.648, 13.402], [14.129, 8.297, 7.559], [12.597, 5.38, 9.988], [10.11, 6.706, 12.631], [2.489, 2.34, 0.876], [0.449, 2.404, 12.096], [6.155, 0.309, 0.035], [11.944, 11.586, 7.438], [2.444, 14.149, 10.739], [8.4, 13.247, 6.735], [2.797, 1.818, 7.619], [13.497, 14.468, 11.566], [8.978, 10.083, 14.081], [8.638, 11.663, 12.461], [3.746, 10.319, 9.479], [14.166, 11.06, 4.816], [11.473, 9.222, 10.246], [5.852, 1.299, 5.313], [7.504, 6.961, 4.429], [5.181, 7.282, 1.024], [8.828, 6.55, 9.223], [10.466, 8.149, 6.513], [10.204, 8.263, 1.962], [5.741, 14.524, 8.82], [13.304, 2.429, 2.535], [11.729, 12.912, 11.446], [4.222, 2.071, 12.044], [2.729, 13.743, 14.379], [0.071, 10.976, 10.263], [14.357, 13.76, 1.929], [12.854, 6.494, 0.177], [10.582, 11.214, 3.991], [1.747, 7.262, 1.311], [7.885, 14.177, 3.025], [5.919, 3.807, 2.187], [2.34, 11.067, 2.264], [3.484, 8.372, 10.777], [7.092, 6.86, 14.651], [14.195, 1.913, 6.029], [6.351, 7.434, 12.209], [5.389, 10.111, 3.084], [6.607, 4.938, 6.712], [8.111, 2.108, 5.533], [14.101, 4.672, 5.87], [8.902, 0.761, 10.156], [6.377, 11.376, 11.575], [13.526, 10.092, 1.248]], "Te": [[10.481, 2.88, 10.296], [0.891, 8.366, 12.33], [2.597, 5.607, 7.729], [10.968, 14.655, 0.554], [13.281, 8.686, 13.867], [11.417, 3.879, 1.472], [4.878, 12.49, 0.317], [8.437, 9.972, 3.17], [8.642, 6.262, 2.299], [7.258, 2.83, 0.16], [12.454, 2.039, 8.341], [10.617, 1.327, 13.11], [0.073, 2.753, 14.526], [10.34, 13.64, 9.408], [4.472, 6.201, 9.66], [13.699, 7.274, 5.229], [9.308, 1.329, 2.114], [4.286, 4.925, 5.563], [1.793, 2.134, 3.288], [4.803, 8.072, 4.587], [0.186, 13.348, 4.366], [1.846, 6.028, 13.401], [5.417, 4.126, 13.028], [1.04, 9.332, 3.669], [11.846, 4.578, 7.381], [14.748, 5.776, 2.111], [6.006, 0.25, 12.336], [1.902, 4.368, 11.075]]}}, "structure_relaxed_by_dft": {"cubic_cell_side_angstrom": 14.863, "positions_angstrom": {"Ge": [[12.309, 1.83, 4.774], [9.461, 11.53, 6.369], [11.783, 9.459, 8.0], [0.231, 13.277, 10.057], [8.986, 0.053, 5.118], [8.105, 6.136, 11.442], [10.855, 7.058, 10.392], [0.344, 11.263, 0.177], [2.409, 14.566, 8.29], [5.106, 1.803, 7.568]], "Se": [[2.79, 3.011, 4.067], [11.343, 14.543, 5.105], [1.917, 9.08, 5.193], [1.627, 10.407, 8.563], [8.403, 9.695, 7.41], [10.69, 3.497, 5.09], [6.478, 11.746, 4.188], [1.831, 11.632, 13.182], [12.655, 3.771, 14.212], [4.326, 13.37, 7.469], [6.015, 3.85, 8.459], [9.132, 12.101, 0.895], [4.864, 4.882, 2.086], [0.181, 13.929, 7.751], [7.625, 3.789, 11.651], [5.26, 10.863, 14.828], [13.928, 8.616, 7.416], [12.717, 5.696, 9.884], [10.111, 6.674, 12.627], [3.121, 1.731, 0.379], [0.434, 2.423, 12.18], [6.206, 0.264, 0.191], [11.678, 11.745, 7.31], [2.409, 14.044, 10.608], [8.135, 13.453, 6.798], [2.726, 1.991, 7.766], [13.629, 14.418, 11.536], [9.201, 10.714, 13.839], [7.897, 11.992, 12.395], [3.555, 10.493, 9.86], [13.671, 10.489, 3.818], [11.326, 9.389, 10.331], [5.775, 1.457, 5.335], [7.8, 7.594, 4.227], [5.497, 7.17, 1.399], [8.845, 6.534, 9.214], [10.181, 8.283, 6.664], [10.475, 8.768, 1.73], [5.644, 14.715, 8.886], [13.354, 1.906, 2.625], [11.729, 13.012, 11.482], [4.338, 2.166, 12.229], [2.624, 13.705, 13.94], [14.713, 10.915, 10.037], [14.626, 13.29, 1.315], [13.449, 6.908, 0.847], [10.202, 11.147, 4.155], [2.255, 6.381, 2.073], [8.043, 14.36, 2.965], [6.909, 3.82, 2.418], [1.763, 9.688, 1.246], [3.366, 8.556, 11.202], [7.427, 6.92, 0.247], [14.261, 2.013, 6.101], [6.356, 7.427, 12.142], [4.569, 10.833, 3.207], [6.103, 5.16, 6.529], [8.078, 2.232, 5.559], [13.912, 4.97, 5.88], [9.059, 0.976, 10.462], [5.72, 11.054, 12.568], [12.958, 10.699, 14.56]], "Te": [[10.551, 3.126, 10.183], [0.542, 8.274, 12.173], [2.32, 5.819, 8.238], [10.97, 14.788, 0.141], [12.933, 8.251, 13.723], [11.951, 3.927, 1.789], [4.365, 13.112, 0.912], [8.256, 10.302, 2.681], [9.19, 6.703, 2.392], [7.727, 2.825, 0.117], [12.819, 2.045, 8.346], [11.092, 1.952, 13.141], [0.683, 2.654, 14.672], [10.334, 13.852, 9.512], [4.456, 6.525, 10.032], [13.021, 7.326, 5.406], [9.577, 1.404, 2.057], [3.658, 5.741, 5.826], [2.518, 0.855, 2.691], [4.287, 8.54, 4.551], [0.258, 12.505, 3.688], [1.632, 6.119, 13.51], [5.603, 4.181, 13.221], [0.419, 8.407, 3.071], [11.791, 4.529, 7.566], [0.907, 4.455, 3.045], [6.017, 0.227, 12.558], [1.982, 4.42, 11.367]]}}, "run_times": ["melt and quench on a learned NEP in LAMMPS, and an anneal on PET-MAD-S 1.6, 6 runs (100 atoms): 1,159 to 1,226 s each on 4 vCPUs (AMD EPYC).", "r²SCAN+rVV10 relaxation in VASP, 6 runs (100 atoms): 661 to 3,558 s each on 16 vCPUs (AMD EPYC, Intel Xeon).", "r²SCAN response to a field in VASP, with no result, 3 runs: 93 to 183 s each on 16 vCPUs (AMD EPYC, Intel Xeon).", "r²SCAN+rVV10 elastic constants in VASP, with no result, 2 runs: 361 to 1,654 s each on 16 vCPUs (AMD EPYC).", "HSE06 levels in VASP, 4 runs (100 atoms): 167 to 298 s each on 16 vCPUs (AMD EPYC, Intel Xeon).", "r²SCAN optical spectrum in VASP, 4 runs (100 atoms): 429 to 989 s each on 16 vCPUs (AMD EPYC, Intel Xeon).", "r²SCAN response to a field in VASP (100 atoms): 2,417 s on 16 vCPUs (AMD EPYC).", "r²SCAN+rVV10 force constants in VASP (100 atoms): 762 s on 16 vCPUs (AMD EPYC).", "r²SCAN+rVV10 elastic constants in VASP, 4 runs (100 atoms): 1,343 to 1,571 s each on 16 vCPUs (AMD EPYC, Intel Xeon)."]}